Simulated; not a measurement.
{"formula": "CsHSO4", "space_group": "P2_1/c", "property": "surface energy and band edges", "of": {"face": "(0 1 0)", "termination": "half a plane of O, with O at 0.61 Å beneath it as cut"}, "method": {"name": "r²SCAN on a slab, with HSE06 for the band edges that are marked so", "program": "dft", "known_error": "In our tests on ten faces, ionisation energies were on average 0.4 eV off in HSE06 and 0.8 in r²SCAN, and up to 1.1 and 1.7 too low (MgO), and seven faces' affinities 0.3 and 0.4 eV off on average, and up to 0.9 and 1.2; the surface energy is untested."}, "notes": ["The band edges are the crystal's own, and leave out the face's states in the gap.", "The cut leaves half of one plane on each side, and a face that ends in a whole plane can have very different values.", "The slab is bare and stoichiometric. A learned potential (PET-OMat) chose its cut and starting positions, from which r²SCAN relaxed it, with its middle held. A reconstruction may have been missed.", "The remaining notes are on the crystal's structure and ground state.", "The gap in r²SCAN is typically 20 to 30% too narrow, by our tests."], "caution": "Some of these results are doubtful; see the notes after them.", "values": {"surface_energy_J_per_m2": 0.18, "ionisation_energy_eV": 7.41, "electron_affinity_eV": 1.14, "ionisation_energy_hse06_eV": 8.29, "electron_affinity_hse06_eV": 0.91, "gap_at_face_eV": 5.89, "filled_surface_states_above_valence_top_eV": 0.39, "tensile_surface_stress_averaged_over_directions_N_per_m": 0.2, "outer_atoms_move_out_from_slab_middle_A": {"O": 0.0}}, "structure": {"cell": {"a": 7.783, "b": 8.172, "c": 7.732, "beta": 110.61}, "sites": [["Cs", "4e", 0.2147, 0.1292, 0.2088], ["H", "4e", 0.3701, 0.7049, 0.9529], ["S", "4e", 0.2479, 0.6316, 0.2216], ["O", "4e", 0.1025, 0.7507, 0.142], ["O", "4e", 0.1951, 0.0014, 0.8167], ["O", "4e", 0.3323, 0.5729, 0.0901], ["O", "4e", 0.4134, 0.727, 0.368]], "relaxed_in": "r²SCAN", "starting_structure": "a measured one from the Crystallography Open Database", "slab": {"atoms": 84, "thickness_A": 24.5, "surface_cell": {"a": 7.73, "b": 7.78, "gamma": 110.6}}}, "ground_state": {"method": "r²SCAN", "program": "dft", "energy_above_hull_meV_per_atom": 0, "magnetic_order": "none"}, "notes_on_the_results": {"notes": ["The gap is wider than any in our tests, so the band edges may be off by more than in those.", "The cut breaks 14.2 Cs–O (3.15 to 3.22 Å) bonds per nm², besides 3.6 Cs–O (3.66 Å) contacts, for the two new faces together.", "Another cut of this face gives 0.22 J/m²."]}, "run_times": {"this_property": ["The learned potential PET-OMat, first guess at the structure, which DFT may not use (28 atoms): 16 s on 4 vCPUs (AMD EPYC).", "The learned potential PET-OMat, screening and relaxations of candidate slabs, 3 runs (at most 128 atoms): from 3.2 min (1 face) to 15 min (14 faces) on 16 vCPUs, summing to 24 min.", "r²SCAN relaxation in a fixed cell, 10 runs (cell with vacuum): from 22 s (56 atoms, 6 k-points, 5 steps) to 59 s (84 atoms, 9 k-points, 9 steps) on 16 vCPUs, summing to 6.3 min.", "r²SCAN single point, 15 runs (cell with vacuum): from 12 s (56 atoms, 4 k-points) to 39 s (84 atoms, 9 k-points) on 16 vCPUs, summing to 5.0 min.", "r²SCAN single point, 3 runs (28 atoms): from 12 s to 16 s (both of those: 36 k-points) on 4 vCPUs (AMD EPYC), summing to 40 s.", "r²SCAN single point with band energies, 5 runs (84 atoms, 9 k-points, cell with vacuum): from 44 s (bands at 16 k-points) to 84 s (bands at 20 k-points) on 16 vCPUs (AMD EPYC), summing to 4.6 min.", "r²SCAN single point with band energies (28 atoms, 20 k-points, bands at 1 k-point): 10 s on 4 vCPUs (AMD EPYC).", "HSE06 single point, 6 runs: from 18 s (28 atoms, 20 k-points) to 63 s (56 atoms, 4 k-points, cell with vacuum) on 16 vCPUs (AMD EPYC), summing to 4.7 min.", "Together these used 12 vCPU-hours.", "These runs were for 5 cuts of its faces together."]}}